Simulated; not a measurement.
{"formula": "MnPd12Bi3", "space_group": "P4/mmm", "property": "orbital make-up of the electronic states", "method": {"name": "r²SCAN, with Löwdin's projections of the states", "program": "our DFT code", "known_error": "In our tests on 61 crystals, our DFT code and VASP agreed within 0.05 eV on a centre and 1 point on a share nine times in ten, but another choice of orbitals often changes a share by 10 to 60% of itself, and typically moves a centre by 0.1 eV, or by 0.3 for an early metal's d and 0.7 for a metal's p."}, "notes": ["Our DFT code projects the states on free atoms' orbitals, made orthogonal by Löwdin's method, and our own script averages over energy, so counts and shares are approximate.", "A shell's centre is the mean energy of the middle 80% of its filled states, over all its element's atoms, and its marks are the means around their 10% and 90% points. Its count includes its share of the bonds, so a formally empty shell has one too.", "Energies are from the Fermi level, and states are counted down to −12 eV, or −17 for Bi 6s and Bi 6p. A shell may have gaps between its marks, so its centre is a mean and needn't be a level. Weight in a distant band can pull a mark far out, and the centre too.", "Densities of states are of both spins, and are converged to about 5%, except beside narrow peaks and in dips. Those at the Fermi level are averaged over about 0.1 eV, so beside a steep edge they take in its tail.", "The rest of the states lies in shells that aren't named, such as most elements' outer s, or in no orbital, as between the atoms. Most metals' empty p shells aren't projected on, so their neighbours' counts and shares take in part of that weight.", "These states are calculated without spin–orbit coupling, which would split Bi 6p.", "The remaining notes are on the crystal's structure and ground state.", "r²SCAN can give a metal moments that are too large, or that the real one lacks, and can choose the wrong order."], "caution": "The crystal's structure or ground state is in some doubt; see the notes after the results.", "structure": {"cell": {"a": 4.06, "c": 16.155}, "sites": [["Mn", "1a", 0, 0, 0], ["Pd", "1c", 0.5, 0.5, 0], ["Pd", "1d", 0.5, 0.5, 0.5], ["Pd", "2h", 0.5, 0.5, 0.2491], ["Pd", "4i", 0, 0.5, 0.116], ["Pd", "4i", 0, 0.5, 0.3726], ["Bi", "1b", 0, 0, 0.5], ["Bi", "2g", 0, 0, 0.2374]], "relaxed_in": "r²SCAN", "starting_structure": "a calculated one from the Alexandria database"}, "values": {"filled_shells": {"Mn 3d": {"electrons_per_atom": 5.4, "centre_eV": -3.16, "lower_mark_eV": -4.7, "upper_mark_eV": -1.3}, "Pd 4d": {"electrons_per_atom": 9.3, "centre_eV": -2.87, "lower_mark_eV": -4.7, "upper_mark_eV": -1.2}, "Bi 6s": {"electrons_per_atom": 1.7, "centre_eV": -11.48, "lower_mark_eV": -12.8, "upper_mark_eV": -2.6}, "Bi 6p": {"electrons_per_atom": 2.9, "centre_eV": -4.77, "lower_mark_eV": -6.3, "upper_mark_eV": -1.5}}, "states_at_the_fermi_level_per_eV_per_atom": 0.25, "mean_states_per_eV_per_atom_in_ranges_from_the_fermi_level": {"−1.5 to 0 eV": 0.84, "−0.3 to 0 eV": 0.23, "0 to 0.3 eV": 0.52, "0 to 1.5 eV": 0.44}, "shares_at_the_fermi_level_percent": {"Pd 4d": 56, "Bi 6p": 28, "Bi 6s": 2, "Mn 3d": 1, "the rest": 12}, "states_at_the_fermi_level_per_eV_per_atom_of_its_element": {"Mn 3d": 0.057, "Pd 4d": 0.19, "Bi 6s": 0.024, "Bi 6p": 0.38}}, "ground_state": {"method": "r²SCAN", "program": "our DFT code", "energy_above_hull_meV_per_atom": 4, "magnetic_order": "antiferromagnetic", "kind_of_order_is_decided_in_this_method": false}, "notes_on_the_results": {"notes": ["Within 1.5 eV of the Fermi level the density of states, per eV and atom and averaged over about 0.1 eV, is highest (1.61) at the lower end of that range. Within 1.5 eV of the Fermi level it is lowest (0.19) at −0.10 eV.", "The remaining notes are on the crystal's structure and ground state.", "The magnetic order is undecided, since the lowest states are too close to rank with confidence."]}, "run_times": {"this_property": ["Our DFT code, r²SCAN single point with density of states (32 atoms, 243 k-points, 768-point k-mesh for the density of states, spin-polarised): 7.9 min on 16 vCPUs (Intel Xeon)."]}}